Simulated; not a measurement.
{"material": "In(101) on Ta₂C(01−12) (anti-CdI₂ structure)", "family": "metal films on conducting carbides and nitrides", "design": {"metal": "In(101)", "substrate": "Ta2C(01-12)"}, "interface": "In(101) on Ta₂C(01−12) (anti-CdI₂ structure)", "metal_structure": "body-centred tetragonal", "model": "A clean film on a clean face, at 0 K. It is strained to a common cell with at least six of its atoms to a layer, and never to a smaller one or a multiple of that, even where the two lattices match, so it usually meets the face at many different sites. The work of adhesion is the work to part them, or twice the metal's surface energy if that is less. The contact angle follows from it by the Young–Dupré equation.", "method": "r²SCAN+rVV10 with PAW at 450 eV, in the DFT code. The learned potential PET-MAD searched for the face's reconstruction and the film's placing, and DFT relaxed the lowest that it found, with the ceramic's lower half held and the film's outer layers rigid. There is no dipole correction. Each material's crystal and surface energy, and an insulator's band edges, were calculated once beforehand, and aren't among this design's timed runs.", "check_against_measurements": {"summary": "The work of adhesion was compared with published wetting, mostly read at second hand (Samsonov 1980, Xiao 1996, Nicholas 1998, Frage 2002, and others). Nearly all is of liquid drops, whose works were divided by 0.78, the median ratio of the liquids' measured tensions to the calculated surface energies. Only six pairs on these crystals were scored, too few for a verdict. Changes between Ag, Cu, Co and Ni on TiN were 0.89 J/m² off, against 1.68 for predicting none. The one change of substrate was 2.7 J/m² off, against a single doubtful angle for Co on ZrN, so the least change is supported only for a change of metal. On TiN and TiC, Ag, Cu, Co and Sn came out 0.5 to 1.2 J/m² too high. Pairs that reacted in the laboratory or were disputed were left out, though some are allowed here, such as Co on TiC. The angle was not scored, and the height is unchecked. Those six are all on the rock salt structure. Two that were found later, Cu on Mo₂C and Ag on Ti₂SnC, were missed by 0.1 and 0.2 J/m². The second was calculated to wet fully, so its value is just twice silver's surface energy. The other structures are unchecked, as are films of Sb, Bi and compounds.", "properties": {"work of adhesion": {"bar": "missed, with an error in a change of 1.30 J/m² where at most 0.45 was allowed, on 4 independent changes where 8 were needed", "least_change_taken_as_resolved": "1.5 J/m²"}}}, "caution": "Some of these results are doubtful; see the notes after them.", "work_of_adhesion_J_per_m2": 1.03, "work_to_part_J_per_m2": 2.86, "work_to_part_before_sides_relax_J_per_m2": 3.3, "work_to_part_by_PET_MAD_J_per_m2": 2.39, "given_back_as_sides_relax_J_per_m2": {"film": 0.26, "ceramic": 0.19}, "contact_angle_degrees": 0, "metal_surface_energy_J_per_m2": 0.52, "ceramic_surface_energy_mean_of_both_faces_J_per_m2": 3.46, "first_layer_above_highest_ceramic_atom_angstrom": 1.84, "first_layer_to_nearest_ceramic_atom": {"In–Ta": {"least_angstrom": 2.89, "mean_angstrom": 3.0, "film_atoms": 12, "film_atoms_near_the_least": 12, "near_means_within_angstrom": 0.35}, "In–C": {"least_angstrom": 2.41, "mean_angstrom": 3.34, "film_atoms": 12, "film_atoms_near_the_least": 2, "near_means_within_angstrom": 0.35}}, "in_the_top_angstrom_of_a_cell_of_the_bare_face": "2 Ta and 1 C", "area_angstrom2": 113.2, "film_principal_strains": [0.0182, -0.0249], "angle_as_laid_between_film_shortest_in_plane_bond_and_face_shortest_repeat_degrees": 49.6, "k_mesh": [3, 2, 1], "crystals": ["Ta₂C is indexed in P-3m1, with a = 3.103 Å, c = 4.933 Å, as DFT relaxed it. It started from the Crystallography Open Database's entry 8101059, which PET-MAD relaxed first."], "structure_relaxed_by_PET_MAD": {"cell_angstrom": [[-6.206, 7.295, 0.0], [-9.308, -7.295, 0.0], [0.0, 0.0, 29.265]], "elements": ["Ta", "Ta", "Ta", "Ta", "Ta", "C", "C", "C", "C", "C", "Ta", "Ta", "Ta", "Ta", "Ta", "Ta", "Ta", "Ta", "Ta", "Ta", "C", "C", "C", "C", "C", "Ta", "Ta", "Ta", "Ta", "Ta", "Ta", "Ta", "Ta", "Ta", "Ta", "C", "C", "C", "C", "C", "Ta", "Ta", "Ta", "Ta", "Ta", "Ta", "Ta", "Ta", "Ta", "Ta", "C", "C", "C", "C", "C", "Ta", "Ta", "Ta", "Ta", "Ta", "Ta", "Ta", "Ta", "Ta", "Ta", "C", "C", "C", "C", "C", "Ta", "Ta", "Ta", "Ta", "Ta", "In", "In", "In", "In", "In", "In", "In", "In", "In", "In", "In", "In", "In", "In", "In", "In", "In", "In", "In", "In", "In", "In", "In", "In", "In", "In", "In", "In", "In", "In", "In", "In", "In", "In", "In", "In", "In", "In", "In", "In", "In", "In", "In", "In", "In", "In", "In", "In"], "positions_angstrom": [[-4.653, -1.872, 5.5], [-7.756, 5.422, 5.5], [-4.653, 5.422, 5.5], [-10.859, -1.872, 5.5], [-7.756, -1.872, 5.5], [-6.204, -3.366, 5.597], [-9.307, 3.929, 5.597], [-6.204, 3.929, 5.597], [-12.41, -3.366, 5.597], [-9.307, -3.366, 5.597], [-10.858, 2.494, 6.101], [-7.756, 2.494, 6.101], [-4.653, 2.494, 6.101], [-10.858, -4.801, 6.101], [-7.756, -4.801, 6.101], [-12.411, 0.162, 7.158], [-9.308, 0.162, 7.158], [-6.205, 0.162, 7.158], [-3.102, 0.162, 7.158], [-9.308, -7.133, 7.158], [-4.653, -1.349, 7.527], [-7.756, 5.945, 7.527], [-13.962, -1.349, 7.527], [-10.859, -1.349, 7.527], [-7.756, -1.349, 7.527], [-6.205, -2.846, 7.847], [-9.308, 4.449, 7.847], [-6.205, 4.449, 7.847], [-12.41, -2.846, 7.847], [-9.308, -2.846, 7.847], [-10.86, 2.131, 8.99], [-7.757, 2.131, 8.99], [-4.654, 2.131, 8.99], [-10.86, -5.164, 8.99], [-7.757, -5.164, 8.99], [-12.411, 0.624, 9.308], [-9.308, 0.624, 9.308], [-6.206, 0.624, 9.308], [-3.103, 0.624, 9.308], [-9.308, -6.671, 9.308], [-4.654, -0.879, 9.652], [-1.551, -0.878, 9.649], [-13.964, -0.879, 9.652], [-10.858, -0.879, 9.65], [-7.757, -0.878, 9.65], [-6.202, -3.203, 10.804], [-9.311, 4.095, 10.798], [-6.198, 4.099, 10.8], [-12.416, -3.192, 10.812], [-9.312, -3.198, 10.803], [-10.856, 2.612, 11.162], [-7.752, 2.614, 11.148], [-4.653, 2.622, 11.179], [-10.863, -4.669, 11.182], [-7.757, -4.68, 11.159], [-12.409, 1.105, 11.436], [-9.305, 1.104, 11.452], [-6.199, 1.105, 11.448], [-3.108, 1.114, 11.434], [-9.314, -6.187, 11.444], [-4.648, -1.227, 12.632], [-7.746, 6.074, 12.601], [-13.969, -1.213, 12.661], [-10.851, -1.222, 12.649], [-7.758, -1.229, 12.607], [-6.205, -2.672, 12.956], [-9.294, 4.634, 12.953], [-6.208, 4.65, 12.961], [-12.416, -2.642, 12.956], [-9.296, -2.655, 12.97], [-10.841, 3.171, 13.276], [-7.736, 3.192, 13.233], [-4.656, 3.22, 13.292], [-10.869, -4.076, 13.279], [-7.779, -4.111, 13.257], [-18.599, 0.72, 14.34], [-18.869, 3.05, 16.083], [-21.691, 0.754, 14.391], [-21.787, -2.183, 15.346], [-20.291, 5.81, 15.733], [-22.245, 3.366, 16.035], [-24.763, 0.763, 14.375], [-24.904, -6.504, 14.381], [-18.543, -2.153, 15.375], [-26.352, 2.527, 16.357], [-26.333, -1.702, 15.626], [-21.725, -6.48, 14.334], [-15.466, 0.076, 17.9], [-17.052, 2.584, 18.226], [-18.251, -1.124, 18.178], [-22.268, -5.248, 18.408], [-20.89, 4.105, 18.569], [-20.45, 0.975, 18.107], [-21.646, -2.042, 18.323], [-24.133, -4.133, 16.182], [-24.368, 3.123, 18.541], [-23.432, 0.558, 17.169], [-24.836, -1.88, 18.198], [-27.846, -0.954, 18.323], [-15.035, 0.278, 21.066], [-17.103, 2.709, 21.066], [-18.396, -0.33, 21.066], [-19.689, -3.37, 21.066], [-19.172, 5.141, 21.066], [-20.465, 2.101, 21.066], [-21.758, -0.938, 21.066], [-23.05, -3.978, 21.066], [-22.533, 4.533, 21.066], [-23.826, 1.494, 21.066], [-25.119, -1.546, 21.066], [-27.188, 0.886, 21.066], [-16.996, 0.768, 23.765], [-19.064, 3.199, 23.765], [-20.357, 0.16, 23.765], [-21.65, -2.88, 23.765], [-21.133, 5.631, 23.765], [-22.426, 2.591, 23.765], [-23.718, -0.448, 23.765], [-25.011, -3.488, 23.765], [-18.288, -2.272, 23.765], [-25.787, 1.983, 23.765], [-27.08, -1.056, 23.765], [-22.943, -5.919, 23.765]]}, "structure_relaxed_by_DFT": {"cell_angstrom": [[-6.206, 7.295, 0.0], [-9.308, -7.295, 0.0], [0.0, 0.0, 29.265]], "elements": ["Ta", "Ta", "Ta", "Ta", "Ta", "C", "C", "C", "C", "C", "Ta", "Ta", "Ta", "Ta", "Ta", "Ta", "Ta", "Ta", "Ta", "Ta", "C", "C", "C", "C", "C", "Ta", "Ta", "Ta", "Ta", "Ta", "Ta", "Ta", "Ta", "Ta", "Ta", "C", "C", "C", "C", "C", "Ta", "Ta", "Ta", "Ta", "Ta", "Ta", "Ta", "Ta", "Ta", "Ta", "C", "C", "C", "C", "C", "Ta", "Ta", "Ta", "Ta", "Ta", "Ta", "Ta", "Ta", "Ta", "Ta", "C", "C", "C", "C", "C", "Ta", "Ta", "Ta", "Ta", "Ta", "In", "In", "In", "In", "In", "In", "In", "In", "In", "In", "In", "In", "In", "In", "In", "In", "In", "In", "In", "In", "In", "In", "In", "In", "In", "In", "In", "In", "In", "In", "In", "In", "In", "In", "In", "In", "In", "In", "In", "In", "In", "In", "In", "In", "In", "In", "In", "In"], "positions_angstrom": [[-4.653, -1.872, 5.5], [-7.756, 5.422, 5.5], [-4.653, 5.422, 5.5], [-10.859, -1.872, 5.5], [-7.756, -1.872, 5.5], [-6.204, -3.366, 5.597], [-9.307, 3.929, 5.597], [-6.204, 3.929, 5.597], [-12.41, -3.366, 5.597], [-9.307, -3.366, 5.597], [-10.858, 2.494, 6.101], [-7.756, 2.494, 6.101], [-4.653, 2.494, 6.101], [-10.858, -4.801, 6.101], [-7.756, -4.801, 6.101], [-12.411, 0.162, 7.158], [-9.308, 0.162, 7.158], [-6.205, 0.162, 7.158], [-3.102, 0.162, 7.158], [-9.308, -7.133, 7.158], [-4.653, -1.349, 7.527], [-7.756, 5.945, 7.527], [-13.962, -1.349, 7.527], [-10.859, -1.349, 7.527], [-7.756, -1.349, 7.527], [-6.205, -2.846, 7.847], [-9.308, 4.449, 7.847], [-6.205, 4.449, 7.847], [-12.41, -2.846, 7.847], [-9.308, -2.846, 7.847], [-10.86, 2.131, 8.99], [-7.757, 2.131, 8.99], [-4.654, 2.131, 8.99], [-10.86, -5.164, 8.99], [-7.757, -5.164, 8.99], [-12.411, 0.624, 9.308], [-9.308, 0.624, 9.308], [-6.206, 0.624, 9.308], [-3.103, 0.624, 9.308], [-9.308, -6.671, 9.308], [-4.655, -0.885, 9.625], [-1.552, -0.882, 9.622], [-13.963, -0.884, 9.623], [-10.859, -0.886, 9.622], [-7.757, -0.886, 9.622], [-6.206, -3.201, 10.782], [-9.308, 4.095, 10.772], [-6.201, 4.1, 10.776], [-12.41, -3.186, 10.787], [-9.313, -3.193, 10.786], [-10.857, 2.613, 11.138], [-7.754, 2.613, 11.123], [-4.651, 2.618, 11.148], [-10.862, -4.67, 11.158], [-7.756, -4.681, 11.136], [-12.406, 1.094, 11.406], [-9.305, 1.094, 11.415], [-6.204, 1.096, 11.419], [-3.104, 1.11, 11.409], [-9.311, -6.19, 11.421], [-4.651, -1.229, 12.6], [-7.748, 6.065, 12.569], [-13.971, -1.225, 12.6], [-10.847, -1.232, 12.606], [-7.752, -1.239, 12.588], [-6.196, -2.698, 12.912], [-9.301, 4.61, 12.909], [-6.209, 4.634, 12.924], [-12.419, -2.66, 12.92], [-9.298, -2.674, 12.94], [-10.84, 3.144, 13.24], [-7.732, 3.168, 13.212], [-4.657, 3.19, 13.257], [-10.874, -4.101, 13.273], [-7.778, -4.14, 13.241], [-18.598, 0.704, 14.281], [-18.828, 3.084, 15.969], [-21.689, 0.731, 14.336], [-21.842, -2.223, 15.267], [-20.241, 5.771, 15.634], [-22.17, 3.316, 15.958], [-24.763, 0.735, 14.314], [-24.903, -6.551, 14.339], [-18.48, -2.197, 15.297], [-26.304, 2.541, 16.276], [-26.323, -1.75, 15.574], [-21.729, -6.512, 14.283], [-15.355, 0.057, 17.812], [-17.074, 2.462, 18.113], [-18.209, -0.965, 18.004], [-22.252, -5.201, 18.267], [-20.893, 4.244, 18.447], [-20.42, 1.099, 17.97], [-21.386, -1.985, 18.185], [-24.198, -4.163, 16.076], [-24.29, 3.258, 18.414], [-23.426, 0.606, 17.111], [-24.627, -1.932, 18.092], [-27.677, -0.891, 18.206], [-15.081, 0.268, 20.906], [-17.15, 2.7, 20.906], [-18.443, -0.34, 20.906], [-19.736, -3.38, 20.906], [-19.218, 5.131, 20.906], [-20.511, 2.092, 20.906], [-21.804, -0.948, 20.906], [-23.097, -3.987, 20.906], [-22.58, 4.523, 20.906], [-23.872, 1.484, 20.906], [-25.165, -1.556, 20.906], [-27.234, 0.876, 20.906], [-17.042, 0.758, 23.605], [-19.11, 3.189, 23.605], [-20.403, 0.15, 23.605], [-21.696, -2.89, 23.605], [-21.179, 5.621, 23.605], [-22.472, 2.581, 23.605], [-23.765, -0.458, 23.605], [-25.058, -3.498, 23.605], [-18.335, -2.282, 23.605], [-25.833, 1.974, 23.605], [-27.126, -1.066, 23.605], [-22.989, -5.929, 23.605]]}, "work_of_adhesion_is_capped": "The calculated work to part is larger than the metal's own work of cohesion, so the work of adhesion is the latter. The work to part is the interface's, and a margin of under about 0.1 J/m² doesn't settle which would break first.", "notes_on_the_results": {"warnings": ["The first layer's atoms have moved sideways against one another by 1.4 Å in rms, so that layer has turned or rearranged under the rest of the film, and the results are for that structure. In PET-MAD this placing takes 2.39 J/m² to part, against a median of 2.34 for all 16.", "Relaxed from where they part, the two sides would give 2.95 J/m². The work to part is less, since a side lies lower when it's relaxed as it was first made.", "In every placing that PET-MAD tried, some atom left its layer, so this interface is not abrupt."]}, "run_times": ["search of a film's placings with PET-MAD (123 atoms): 157 s on 16 vCPUs (AMD EPYC).", "r²SCAN+rVV10 relaxation of a slab, 5 runs (48 to 123 atoms): 44 to 1,136 s each on 16 vCPUs (AMD EPYC, Intel Xeon)."]}